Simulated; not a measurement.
{"formula": "Mg2HfO4", "space_group": "C2/m", "property": "point defect", "of": {"defect": "interstitial O"}, "method": {"name": "HSE06 supercell at one k-point, with the atoms held where r²SCAN left them after a search in PBEsol, and corrected for its size", "program": "VASP 6.6.1, with our DFT code for the band gap and the permittivities, and pydefect 0.10.1 for the correction"}, "notes": ["Charges from +2 to −2 were calculated, in a supercell of 63 atoms whose images lie 9.8 Å apart. There, at one mean-value k-point, away from Γ, VASP relaxed 18 defect structures with PBEsol, and then, with r²SCAN, the best at each charge that the defect held. A relaxation stops, often at its first step in the second functional, once it is predicted to gain under 4 meV more in the first or 8 meV in the second, and that gain is counted. One that runs out of steps may have up to 50 meV left. The size correction (after Kumagai and Oba) uses a static permittivity of 5.6 to 19.1 by axis.", "VASP then ran HSE06 on four of the defect's structures and on the perfect cell, with the atoms held. Those are the states that were stable in r²SCAN or might become so, and the hybrid hasn't tested any other charge. The valence-band top is the perfect cell's highest level, moved by r²SCAN's step from its k-point to the true top, and the gap of 5.5 eV is HSE06's by our DFT code. These values leave out spin–orbit coupling, which hardly changes the ground state's gap.", "Each charge's spin was chosen at a k-point that splits degenerate levels, and in PBEsol unless another came close there, so a higher one may be the true one. Only its likeliest places were calculated, so a lower one may have been missed. Only the nearest neighbours are listed, so longer bonds may be left out.", "The remaining notes are on the crystal's structure and ground state.", "The gap in r²SCAN is typically 20 to 30% too narrow, by our tests."], "caution": "Some of these results are doubtful; see the notes after them.", "values": {"host_band_gap_eV": 5.49, "stable_charges": [1, 0, -2], "transition_levels": [{"charges": "+1/0", "above_valence_band_eV": 1.13, "below_conduction_band_eV": 4.35}, {"charges": "0/-2", "above_valence_band_eV": 2.54, "below_conduction_band_eV": 2.95}]}, "structure": {"cell": {"a": 10.979, "b": 3.302, "c": 5.133, "beta": 106.39}, "sites": [["Mg", "4i", 0.3538, 0, 0.4777], ["Hf", "2a", 0, 0, 0], ["O", "4i", 0.1628, 0, 0.3217], ["O", "4i", 0.4478, 0, 0.2057]], "relaxed_in": "r²SCAN", "starting_structure": "a calculated one from the Alexandria database"}, "ground_state": {"method": "r²SCAN", "program": "our DFT code", "energy_above_hull_meV_per_atom": 90, "magnetic_order": "none"}, "notes_on_the_results": {"notes": ["As the Fermi level rises through the gap, the defect's charge goes from +1 to 0, then −2. (+1/0) lies 1.13 eV above the valence-band top and 4.35 eV below the conduction-band bottom. (0/−2) lies 2.54 eV above the valence-band top and 2.95 eV below the conduction-band bottom. It takes more than one electron at once (negative U), and there the charge −1 lies 0.11 eV higher.", "Counting from the valence-band top, the study from r²SCAN's energies, in the same gap, has (+1/0) at 1.09 eV; (0/−1) at 2.40 eV; (−1/−2) at 2.46 eV.", "At a charge of −2, it has 1 Hf at 1.94 Å and 2 Mg at 1.98 Å. At a charge of 0, it has 1 O at 1.52 Å. At a charge of +1, with one unpaired electron and 91% of the atoms' spin on two O, it has 1 O at 1.35 Å, and one O atom has moved 0.8 Å off its site.", "At a charge of 0, HSE06 leaves a force of 1.2 eV/Å, net of any in the perfect cell, on an atom, so that state might gain up to some tenths of an eV by relaxing.", "HSE06 often makes so wide a gap too narrow, by a few tenths of an eV or, in the widest, by over 2 eV, so levels may lie further from one edge or both than is given, and one just inside the true gap may be missed."], "on_the_method": {"known_error": "This sort of defect wasn't checked systematically, but donors' levels deeper than 0.1 eV were 0.3 eV from measured ones on average, and anion vacancies' 0.5 eV."}}, "run_times": {"this_property": ["Our DFT code, r²SCAN single point (7 atoms, 120 k-points): 6 s on 4 vCPUs (AMD EPYC).", "Our DFT code, HSE06 single point with band energies (7 atoms, 72 k-points, bands at 1 k-point): 24 s on 16 vCPUs (AMD EPYC).", "Our DFT code, r²SCAN single point with band energies (7 atoms, 225 k-points, bands at 4 k-points): 8 s on 4 vCPUs (AMD EPYC).", "Our DFT code, r²SCAN DFPT Γ-point phonons, permittivity and Born charges with their ground state (7 atoms, 120 k-points, further k-points of its own for the field's response): 14 s on 16 vCPUs (AMD EPYC).", "pydefect, finite-size charge corrections, 21 runs: 2 to 3 s each on 4 vCPUs, summing to 58 s.", "Its runs, timed or not, include those on the perfect crystal, and the semilocal search for the defect's structures."]}}